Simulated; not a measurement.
{"formula": "Co5RhO8", "space_group": "R-3m", "property": "orbital make-up of the electronic states", "method": {"name": "r²SCAN+U (U = 2.3 eV on Co), with Löwdin's projections of the states", "program": "our DFT code", "known_error": "In our tests on eleven compounds of Cr to Ni, VASP's U, which acts on other orbitals than our DFT code's, gave the d states 1 to 9 points more of the valence edge, in one made the lowest empty state another band's, and moved the d states' centre up by up to 0.4 eV and the anion's p down by up to 0.6 in the five where those were compared, while another choice of orbitals often changes a share by 10 to 60% of itself."}, "notes": ["Our DFT code projects the states on free atoms' orbitals, made orthogonal by Löwdin's method, and our own script averages over energy, so counts and shares are approximate.", "A shell's centre is the mean energy of the middle 80% of its filled states, over all its element's atoms, and its marks are the means around their 10% and 90% points. Its count includes its share of the bonds, so a formally empty shell has one too.", "What a shell has below the lowest energy that is counted, as in the 2s bands of N, O and F, is left out, so its count can be short.", "Energies are from the valence-band top, and states are counted down to −12 eV. A shell may have gaps between its marks, so its centre is a mean and needn't be a level. Weight in a distant band can pull a mark far out, and the centre too.", "The U lowers the filled states of the shell that it acts on and raises the empty ones, so these figures depend on its size.", "The shares of the highest filled and the lowest empty state are means over any states that are degenerate with them. Those within 0.3 eV can differ, since a flatter band nearby can outweigh that state.", "The rest of the states lies in shells that aren't named, such as most elements' outer s, or in no orbital, as between the atoms. Most metals' empty p shells aren't projected on, so their neighbours' counts and shares take in part of that weight.", "The remaining notes are on the crystal's structure and ground state.", "In our tests on oxides, the gap in r²SCAN with a U missed measured ones by 0.5 eV on average, and was about as often too wide as too narrow.", "r²SCAN+U can choose the wrong magnetic order, or give one to a crystal that really has none."], "caution": "The crystal's structure or ground state is in some doubt; see the notes after the results.", "structure": {"cell": {"a": 5.742, "c": 14.481}, "sites": [["Co", "6c", 0, 0, 0.3736], ["Co", "9d", 0.5, 0, 0.5], ["Rh", "3a", 0, 0, 0], ["O", "6c", 0, 0, 0.2366], ["O", "18h", 0.152, 0.848, 0.0929]], "relaxed_in": "r²SCAN+U (U = 2.3 eV on Co)", "starting_structure": "a guess, made by putting other elements into another crystal's structure, and relaxing or resizing it with learned potentials"}, "values": {"filled_shells": {"Co 3d": {"electrons_per_atom": 7.2, "centre_eV": -2.97, "lower_mark_eV": -6.0, "upper_mark_eV": -1.2}, "Rh 4d": {"electrons_per_atom": 7.3, "centre_eV": -2.02, "lower_mark_eV": -6.4, "upper_mark_eV": -0.1}, "O 2p": {"electrons_per_atom": 5.0, "centre_eV": -4.45, "lower_mark_eV": -6.8, "upper_mark_eV": -1.5}}, "shares_within_0.3_eV_of_the_valence_band_top_percent": {"Rh 4d": 63, "O 2p": 26, "Co 3d": 9, "the rest": 2}, "shares_within_0.3_eV_of_the_conduction_band_bottom_percent": {"Co 3d": 69, "O 2p": 13, "Rh 4d": 3, "the rest": 15}, "shares_of_the_highest_filled_state_percent": {"Rh 4d": 62, "O 2p": 31, "Co 3d": 7, "the rest": 1}, "shares_of_the_lowest_empty_state_percent": {"Co 3d": 72, "O 2p": 9, "Rh 4d": 1, "the rest": 18}}, "ground_state": {"method": "r²SCAN+U", "program": "our DFT code", "energy_above_hull_meV_per_atom": 3, "magnetic_order": "antiferromagnetic"}, "notes_on_the_results": {"notes": ["The remaining notes are on the crystal's structure and ground state.", "The electrons with a U may settle in several states, and this is the lowest that a search found in this cell."]}, "run_times": {"this_property": ["Our DFT code, r²SCAN+U single point with density of states (28 atoms, 5×5×5 k-mesh, 12×12×12 k-mesh for the density of states, spin-polarised): 2.1 min on 16 vCPUs (AMD EPYC)."]}}